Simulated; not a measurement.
{"formula": "Zr3Zn2O", "space_group": "P4_132", "property": "magnetic ground state among collinear orders", "method": {"name": "r²SCAN", "program": "dft", "known_error": "On metals with no moment on V to Ni or in an f shell in our tests, it told rightly whether a magnet has a net moment or is an antiferromagnet in 4 of 7, gave moments to 7 of 18 that have no magnetic order, and made weak magnets' moments several times too large. Its competing phases and elements may have used any of our builds. Put on one zero, their energies agreed within 0.13 meV per atom in nine of ten, but about one magnetic run in fifty ended in another state."}, "notes": ["The moments are spins alone, and a site's is that within a sphere whose radius is about 0.4 of its atom's shortest bond.", "The polarisation is averaged over about 0.1 eV."], "caution": "Some of these results are doubtful; see the notes after them.", "structure": {"cell": {"a": 7.292}, "sites": [["Zr", "12d", 0.125, 0.2076, 0.4576], ["Zn", "8c", 0.0717, 0.0717, 0.0717], ["O", "4a", 0.375, 0.375, 0.375]], "relaxed_in": "r²SCAN", "starting_structure": "a calculated one from the Alexandria database"}, "values": {"magnetic_order": "ferromagnetic", "kind_of_order_is_decided_in_this_method": false, "net_moment_μB_per_formula_unit": 0.63, "magnetisation_T": 0.076, "site_moments_μB": {"Zr": 0.08}, "spin_polarisation_at_fermi_level_percent": 7, "list_of_orders": [{"order": "parallel spins", "energy_meV_per_magnetic_atom": 0}, {"order": "no moments", "energy_meV_per_magnetic_atom": 2.8}]}, "ground_state": {"method": "r²SCAN", "program": "dft", "energy_above_hull_meV_per_atom": 57}, "notes_on_the_results": {"notes": ["By their coarse meshes of k-points, the list's energies can be several meV off.", "The magnetic order is undecided, since the lowest states are too close to rank with confidence. One of them has no moments, and the values are for another. The pairs that O bridges at over 140° are Zr–O–Zr at 4.47 Å (158°). DFT often gives a metal weak moments that the real one lacks, so this one's may not be real.", "No state is clearly lower than this one, of those found from nine collinear starts. The list's distances and energies, per Zr, are from rougher runs with fewer k-points, on the structure relaxed from parallel spins. With the full k-points, and relaxed only where that promised a gain, the best other state lies 2.3 meV per Zr higher. One rougher run, whose opposed spins are slight within the atomic spheres, ended 2.3 meV per Zr above parallel spins, and isn't counted among the other states."]}}